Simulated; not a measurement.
{"formula": "PbBiBS4", "space_group": "P2_1", "property": "effective masses", "method": {"name": "r²SCAN+rVV10 without spin–orbit coupling or phonons, as the bare bands' conductivity masses, averaged over each edge's carriers at 300 K", "program": "The DFT code and BoltzTraP2 26.3.1", "known_error": "Without spin–orbit coupling, masses in compounds of Tl, Pb, Bi, Po or At can be far off, and in our tests on two lead chalcogenides were about four times the measured ones or more."}, "notes": ["A carrier's mass is the harmonic mean over directions.", "The distance to the next band is the least at one k-point, among the states within 0.1 eV of the edge.", "Spin–orbit coupling on its heavy atoms can change the masses markedly.", "Coordinates of k are in the reciprocal axes of the conventional cell.", "The remaining notes are on the crystal's structure and ground state.", "Without spin–orbit coupling, the gap in r²SCAN+rVV10 of a compound of Pb, Bi or Po can be far wider than the real one, as it is in PbTe and Bi₂Te₃.", "With spin–orbit coupling a gap in r²SCAN+rVV10 is usually too narrow, so it needn't be nearer the real one than the gap without."], "values": {"electron_mass_mₑ": 0.5, "electron_masses_by_direction_mₑ": {"along b": 0.37, "at 2° from the normal to the ab plane": 0.43, "at 2° from a": 0.99}, "electron_density_of_states_mass_mₑ": 0.86, "effective_density_of_conduction_states_at_300_K_per_cm3": 2e+19, "conduction_bottom_at": "near k = (0.13, 0, −0.2)", "distance_to_the_next_conduction_band_eV": 0.29, "hole_mass_mₑ": 1.7, "hole_masses_by_direction_mₑ": {"along a": 0.88, "along b": 2.0, "normal to the ab plane": 6.3}, "hole_density_of_states_mass_mₑ": 2.2, "effective_density_of_valence_states_at_300_K_per_cm3": 8.4e+19, "valence_top_at": "zone-boundary point k = (0.5, 0, 0)", "distance_to_the_next_valence_band_eV": 0.04}, "structure": {"cell": {"a": 5.963, "b": 6.268, "c": 9.165, "beta": 107.67}, "sites": [["Pb", "2a", 0.2451, 0, 0.445], ["Bi", "2a", 0.1808, 0.949, 0.8537], ["B", "2a", 0.3424, 0.4386, 0.8051], ["S", "2a", 0.0671, 0.4287, 0.8498], ["S", "2a", 0.1089, 0.431, 0.419], ["S", "2a", 0.4909, 0.1939, 0.7836], ["S", "2a", 0.4923, 0.684, 0.7935]], "relaxed_in": "r²SCAN+rVV10", "starting_structure": "a calculated one from the Materials Project"}, "ground_state": {"method": "r²SCAN+rVV10", "program": "dft", "energy_above_hull_meV_per_atom": 8, "magnetic_order": "none"}, "run_times": {"this_property": ["r²SCAN+rVV10 single point with band energies, 6 runs (14 atoms, 30 k-points): from 24 s (bands at 162 k-points) to 39 s (bands at 320 k-points) on 16 vCPUs (Intel Xeon), summing to 3.1 min.", "r²SCAN+rVV10 single point with band energies (14 atoms, 30 k-points, bands at 1 k-point): 23 s on 4 vCPUs (Intel Xeon).", "BoltzTraP2, band interpolation and Boltzmann transport (14 atoms, 7 bands, 726 irreducible k-points): 28 s on 4 vCPUs (Intel Xeon).", "Together these used 54 vCPU-minutes."]}}